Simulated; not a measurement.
{"material": "amorphous SiO₂/largely crystalline HfO₂ with an oxide layer of 75% Sr and 25% La", "family": "dipole layers between amorphous silica and largely crystalline hafnia", "design": {"dopant": "La", "codopant": "Sr", "share": 75}, "added_cations_1e14_per_cm2": {"La": 1.81, "Sr": 5.44}, "method": "Learned potentials made this structure. NEP89 quenched the two films, and PET-MAD relaxed them, and then, with every mass set to 25 u, melted the middle of the stack at 5000 K, held it at 3200 K for 4.5 ps, cooled it to 1400 K in 9 ps and then to 100 K, and relaxed it. r²SCAN at 500 eV (PAW, Γ point, dipole correction) then relaxed it for up to 12 steps, towards 0.12 eV/Å. Atoms tagged 0 stayed where the potentials put them, and those tagged 2 moved as one body. The undoped stacks' and crystalline oxides' values were calculated beforehand in the DFT code, with the same PAW files. A threshold shift is the vacuum step of a blank, which is the same stack with a layer of HfO₂, less this stack's.", "check_against_measurements": "This method missed its check: for six elements, differences between mean shifts were 0.32 V off, where 0.25 was allowed and predicting no change gives 0.44. That supports a large change's direction, and not its size. The other quantities are unchecked. Measured with Sr alone, in other stacks: the most negative of five caps of unknown dose (Kirsch et al., Applied Physics Letters, 2008), whose shifts were 0.25 to 0.6 V in size (Sivasubramani et al., VLSI Symposium 2007).", "limits": "There is no silicon channel, gate metal or fixed charge, and the layer was put at the interface by hand. The potentials have no explicit long-range electrostatics. PET-MAD's energies favour large dipoles more than r²SCAN's do, so it probably exaggerates differences between layers. The slab's free faces can set its gap. The melt's height is fixed by an assumed volume for each oxide, which the added thickness mostly repeats.", "note": "This is one small glass. Its step scatters from glass to glass by 0.6 to 1.2 V, depending on the layer, so only the mean of many is a prediction. A state's shares are as the DFT code divides it among the atoms, and another division would give other shares.", "zero_of_the_shifts": "The blank only adds HfO₂ to HfO₂, which should shift nothing, yet its vacuum step lies 0.26 ± 0.05 V from that of the stack with no layer, for an unknown cause. So the zero of these shifts is unsure by about that much, and those from the blank were mostly more negative than the measured ones.", "threshold_shift_of_all_cells_V": {"mean": -1.017, "standard_error": 0.077, "cells": 128, "mean_from_the_stack_with_no_layer": -0.752}, "r2SCAN": {"vacuum_step_hafnia_less_silica_eV": -0.416, "slab_gap_eV": 3.846, "highest_filled_state_shares": {"O": 0.93, "Si": 0.0, "Hf": 0.05, "Sr": 0.02, "La": 0.0}, "lowest_empty_state_shares": {"O": 0.62, "Si": 0.31, "Hf": 0.01, "Sr": 0.05, "La": 0.01}, "threshold_shift_V": -1.203, "largest_force_left_eV_per_angstrom": 0.117, "dopants": {"La": {"effective_coordination_number": 5.09, "oxygen_bond_angstrom": 2.408, "share_of_its_oxygens_on_Si": 0.73, "share_of_its_oxygens_on_Hf": 0.36}, "Sr": {"effective_coordination_number": 4.7, "oxygen_bond_angstrom": 2.484, "share_of_its_oxygens_on_Si": 0.58, "share_of_its_oxygens_on_Hf": 0.42}}, "Si_O_Si_bridges": 42, "oxygens_on_one_Si": 12, "O_O_bonds": 0}, "structure_from_the_learned_potentials": {"cell_angstrom": [10.5, 10.5, 30.0], "elements": "O O O O O O Si Si O Si Si O Si Si O O O Si O O O O O Si O Si O O O O O O Si O O Si Si Si O Si O O O O Si O O O Si O O Si Si Si O Si O O O Si O Si O O O Si O O O Si O O O Hf O Hf O O Hf O O O O O Hf Hf O O O O O O Hf O Hf O O O O Hf O O O O O O Hf Hf Hf Hf O O Hf O O O Hf Hf O O O Hf O O O Hf Hf Hf O Hf O O O Hf Hf O O Hf O O O O O Hf O O O Sr Sr O Sr O La Sr La O O Sr O Sr O", "tags": "01001011010111000000111110000110010111011001010100001110001000111111111121122112221212221211211211112221111212112222212221212222212112111211211111111111111111111", "positions_angstrom": [[6.141, 8.973, 7.763], [8.52, 5.011, 13.357], [9.391, 1.949, 9.522], [10.166, 5.298, 6.716], [0.848, 7.784, 10.395], [6.963, 2.756, 8.875], [8.395, 3.221, 9.66], [3.206, 10.24, 13.148], [1.742, 6.793, 5.944], [4.706, 8.612, 10.833], [8.683, 5.002, 7.323], [8.917, 0.392, 11.615], [7.16, 5.789, 13.844], [1.761, 4.086, 14.088], [5.403, 3.307, 6.917], [3.148, 7.397, 8.121], [1.824, 9.548, 8.446], [3.17, 6.574, 6.717], [3.683, 3.306, 8.895], [4.172, 9.455, 9.512], [0.074, 7.377, 13.049], [8.544, 3.506, 11.272], [8.838, 7.861, 11.11], [4.623, 4.225, 12.806], [3.097, 4.483, 13.171], [0.199, 6.823, 6.467], [8.494, 9.266, 7.039], [4.538, 7.1, 5.988], [6.724, 8.22, 5.467], [2.272, 9.549, 14.208], [8.844, 1.974, 13.787], [7.877, 6.436, 7.101], [0.592, 8.653, 9.033], [2.023, 2.698, 14.825], [10.077, 9.801, 9.516], [9.043, 0.411, 9.999], [10.301, 7.175, 11.504], [8.677, 9.801, 15.732], [7.638, 0.006, 9.277], [7.324, 7.519, 11.425], [8.598, 9.874, 14.034], [3.407, 5.007, 6.968], [8.854, 4.558, 8.896], [10.101, 5.571, 11.233], [5.357, 8.448, 6.406], [5.751, 5.021, 13.666], [4.016, 9.436, 6.748], [4.951, 2.635, 12.83], [8.147, 7.855, 6.257], [7.968, 3.675, 6.637], [6.979, 1.038, 6.929], [7.304, 10.127, 7.75], [5.593, 1.537, 13.85], [5.314, 5.766, 10.322], [6.635, 0.701, 12.911], [4.506, 4.257, 7.884], [0.11, 7.644, 7.869], [5.345, 5.358, 8.797], [6.328, 8.72, 10.985], [3.329, 9.028, 8.196], [9.567, 7.525, 5.489], [6.842, 2.643, 7.265], [4.836, 4.528, 11.234], [4.134, 9.186, 12.226], [7.048, 7.23, 13.036], [8.257, 0.674, 13.082], [4.368, 7.044, 10.669], [2.572, 0.843, 12.194], [6.846, 6.146, 10.718], [9.564, 4.402, 12.212], [9.517, 0.619, 16.203], [3.233, 4.025, 17.364], [10.308, 3.63, 24.531], [3.366, 9.273, 19.248], [10.197, 7.853, 20.15], [10.307, 10.32, 23.006], [5.057, 9.202, 22.718], [6.756, 5.328, 20.901], [3.054, 3.97, 19.288], [5.056, 6.48, 22.519], [5.058, 3.95, 22.709], [6.805, 3.631, 24.528], [3.263, 7.865, 20.728], [8.557, 9.205, 22.713], [5.057, 1.462, 20.402], [6.807, 5.069, 22.999], [10.309, 6.436, 24.471], [10.305, 1.187, 24.482], [5.372, 5.582, 18.792], [1.556, 9.2, 22.714], [10.314, 0.463, 20.761], [3.285, 2.495, 20.713], [1.556, 7.728, 24.102], [3.346, 0.008, 20.905], [6.563, 6.292, 17.207], [8.558, 3.955, 22.717], [6.879, 4.223, 17.204], [5.123, 7.009, 16.133], [1.164, 2.938, 19.348], [8.427, 1.249, 20.349], [5.065, 1.229, 22.522], [8.557, 6.482, 22.516], [3.304, 8.876, 24.533], [5.025, 0.151, 18.786], [6.734, 0.024, 20.841], [2.047, 0.288, 18.68], [6.782, 4.005, 19.264], [1.557, 2.481, 24.107], [5.056, 6.764, 20.428], [5.056, 7.729, 24.105], [3.385, 5.347, 20.776], [6.814, 7.93, 20.613], [10.309, 5.067, 22.999], [3.308, 6.434, 24.475], [1.561, 6.477, 22.517], [10.305, 8.877, 24.53], [3.307, 10.314, 23.004], [1.459, 6.829, 20.309], [6.806, 6.437, 24.474], [6.807, 8.878, 24.531], [8.558, 1.235, 22.522], [1.668, 1.284, 20.382], [1.559, 3.948, 22.713], [10.281, 5.336, 20.825], [3.308, 3.628, 24.53], [3.308, 5.066, 23.0], [8.556, 7.732, 24.101], [5.058, 2.483, 24.104], [3.31, 1.186, 24.474], [8.52, 6.761, 20.39], [1.553, 1.228, 22.524], [4.958, 8.105, 18.776], [0.371, 3.89, 13.074], [6.807, 10.32, 23.006], [6.696, 9.297, 19.016], [7.662, 7.678, 18.224], [1.496, 5.458, 18.83], [8.557, 2.482, 24.108], [4.997, 2.936, 18.974], [9.645, 8.535, 16.09], [6.811, 1.188, 24.482], [8.747, 2.796, 19.005], [8.445, 5.388, 18.95], [10.205, 4.318, 18.776], [8.3, 0.0, 18.828], [9.93, 4.358, 16.821], [7.584, 6.182, 15.338], [4.037, 1.784, 10.462], [2.944, 6.29, 16.817], [1.952, 8.021, 18.529], [10.446, 9.491, 18.253], [1.548, 5.409, 14.988], [8.363, 2.715, 16.15], [5.703, 8.754, 14.658], [10.066, 6.529, 15.098], [4.425, 0.425, 14.154], [7.16, 9.7, 16.271], [3.978, 1.996, 16.633], [6.814, 2.524, 20.674], [0.664, 0.916, 14.046], [6.094, 2.138, 15.221]]}, "structure_after_r2SCAN": {"cell_angstrom": [10.5, 10.5, 30.0], "elements": "O O O O O O Si Si O Si Si O Si Si O O O Si O O O O O Si O Si O O O O O O Si O O Si Si Si O Si O O O O Si O O O Si O O Si Si Si O Si O O O Si O Si O O O Si O O O Si O O O Hf O Hf O O Hf O O O O O Hf Hf O O O O O O Hf O Hf O O O O Hf O O O O O O Hf Hf Hf Hf O O Hf O O O Hf Hf O O O Hf O O O Hf Hf Hf O Hf O O O Hf Hf O O Hf O O O O O Hf O O O Sr Sr O Sr O La Sr La O O Sr O Sr O", "tags": "01001011010111000000111110000110010111011001010100001110001000111111111121122112221212221211211211112221111212112222212221212222212112111211211111111111111111111", "positions_angstrom": [[6.141, 8.973, 7.763], [8.482, 5.033, 13.328], [9.391, 1.949, 9.522], [10.166, 5.298, 6.716], [0.821, 7.786, 10.396], [6.963, 2.756, 8.875], [8.384, 3.218, 9.654], [2.993, 10.187, 13.159], [1.742, 6.793, 5.944], [4.646, 8.632, 10.855], [8.683, 5.002, 7.323], [8.862, 0.428, 11.597], [7.092, 5.751, 13.812], [1.675, 4.11, 14.067], [5.403, 3.307, 6.917], [3.148, 7.397, 8.121], [1.824, 9.548, 8.446], [3.17, 6.574, 6.717], [3.683, 3.306, 8.895], [4.172, 9.455, 9.512], [0.003, 7.433, 13.044], [8.504, 3.527, 11.255], [8.782, 7.88, 11.098], [4.53, 4.216, 12.75], [3.033, 4.534, 13.185], [0.199, 6.823, 6.467], [8.494, 9.266, 7.039], [4.538, 7.1, 5.988], [6.724, 8.22, 5.467], [2.178, 9.477, 14.301], [8.698, 2.016, 13.764], [7.877, 6.436, 7.101], [0.592, 8.653, 9.033], [1.96, 2.718, 14.789], [10.077, 9.801, 9.516], [9.036, 0.413, 9.998], [10.25, 7.201, 11.506], [8.4, 9.836, 15.623], [7.638, 0.006, 9.277], [7.273, 7.544, 11.443], [8.452, 9.904, 13.94], [3.407, 5.007, 6.968], [8.854, 4.558, 8.896], [10.07, 5.596, 11.233], [5.357, 8.448, 6.406], [5.729, 4.914, 13.606], [4.016, 9.436, 6.748], [4.733, 2.602, 12.664], [8.147, 7.855, 6.257], [7.968, 3.675, 6.637], [6.979, 1.038, 6.929], [7.304, 10.127, 7.75], [5.408, 1.535, 13.706], [5.272, 5.797, 10.31], [6.512, 0.748, 12.804], [4.506, 4.257, 7.884], [0.11, 7.644, 7.869], [5.345, 5.358, 8.797], [6.256, 8.757, 11.078], [3.329, 9.028, 8.196], [9.567, 7.525, 5.489], [6.842, 2.643, 7.265], [4.732, 4.59, 11.205], [3.942, 9.182, 12.187], [6.978, 7.203, 13.036], [8.132, 0.729, 13.024], [4.324, 7.073, 10.637], [2.221, 0.724, 12.233], [6.798, 6.189, 10.699], [9.523, 4.418, 12.194], [9.234, 0.638, 16.159], [2.821, 4.235, 17.262], [9.778, 3.806, 24.378], [2.842, 9.457, 19.097], [9.698, 8.01, 20.081], [9.776, 10.497, 22.852], [4.527, 9.379, 22.565], [6.268, 5.501, 20.754], [2.5, 4.126, 19.148], [4.526, 6.657, 22.366], [4.527, 4.127, 22.556], [6.274, 3.808, 24.375], [2.762, 8.049, 20.583], [8.026, 9.382, 22.559], [4.528, 1.634, 20.272], [6.276, 5.246, 22.846], [9.779, 6.613, 24.317], [9.774, 1.364, 24.329], [5.009, 5.804, 18.612], [1.025, 9.377, 22.56], [9.782, 0.603, 20.613], [2.749, 2.655, 20.564], [1.026, 7.905, 23.949], [2.828, 0.18, 20.752], [6.371, 6.338, 17.111], [8.027, 4.132, 22.563], [6.419, 4.217, 17.097], [4.978, 7.042, 15.976], [0.629, 3.094, 19.216], [7.908, 1.41, 20.214], [4.534, 1.406, 22.368], [8.026, 6.659, 22.363], [2.773, 9.053, 24.379], [4.511, 0.36, 18.615], [6.2, 0.183, 20.687], [1.492, 0.433, 18.557], [6.301, 4.138, 19.164], [1.026, 2.658, 23.954], [4.556, 6.935, 20.265], [4.526, 7.906, 23.952], [2.883, 5.524, 20.594], [6.266, 8.109, 20.5], [9.778, 5.244, 22.846], [2.777, 6.61, 24.321], [1.031, 6.654, 22.363], [9.775, 9.054, 24.376], [2.776, 10.491, 22.851], [0.969, 7.001, 20.168], [6.276, 6.614, 24.32], [6.277, 9.055, 24.378], [8.027, 1.412, 22.368], [1.136, 1.441, 20.241], [1.028, 4.125, 22.559], [9.741, 5.491, 20.656], [2.778, 3.804, 24.376], [2.777, 5.243, 22.846], [8.025, 7.909, 23.948], [4.528, 2.66, 23.95], [2.779, 1.362, 24.32], [7.987, 6.947, 20.225], [1.022, 1.405, 22.371], [4.432, 8.296, 18.607], [0.328, 3.865, 13.021], [6.277, 10.497, 22.853], [6.172, 9.472, 18.902], [7.26, 7.877, 18.209], [0.992, 5.628, 18.685], [8.027, 2.659, 23.955], [4.496, 3.15, 18.903], [9.306, 8.55, 16.045], [6.281, 1.364, 24.328], [8.273, 2.977, 18.93], [7.927, 5.565, 18.742], [9.722, 4.495, 18.684], [7.732, 0.225, 18.651], [9.538, 4.459, 16.713], [7.466, 6.112, 15.319], [3.52, 1.767, 10.473], [2.789, 6.516, 16.75], [1.446, 8.171, 18.406], [9.913, 9.616, 18.216], [1.402, 5.424, 14.95], [8.041, 2.753, 16.109], [5.488, 8.752, 14.495], [9.932, 6.561, 15.098], [4.256, 0.432, 14.028], [6.859, 9.783, 16.072], [3.89, 2.311, 16.554], [6.303, 2.674, 20.563], [0.505, 0.896, 14.228], [5.887, 2.216, 15.043]]}, "run_times": ["melt and quench of 2 cells with the learned potential PET-MAD, 64 runs (161 atoms): 2,054 to 5,359 s each on 4 vCPUs (AMD EPYC, Intel Xeon).", "r²SCAN relaxation, 128 runs (161 atoms): 134 to 1,491 s each on 16 vCPUs (AMD EPYC, Intel Xeon).", "HSE06 single point, 4 runs (161 atoms): 350 to 534 s each on 16 vCPUs (AMD EPYC)."]}